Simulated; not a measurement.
{"formula": "NiNb2O6", "space_group": "Pbcn", "property": "refractive index and optical absorption", "method": {"name": "r²SCAN+U by independent particles, moved to HSE06's gap, without excitons, local fields, phonons or spin–orbit coupling", "program": "dft", "known_error": "We have no test on magnets, and in our tests on 54 other crystals with direct gaps over 1.2 eV, it missed the refractive index measured below the gap by 3% on average."}, "notes": ["In a magnet one shift for all transitions is crude, and those within an ion's own shell, which colour many such crystals, are missing.", "The onsets share the error of HSE06's gap. In our tests on 44 magnetic insulators of 3d metals, HSE06 missed the measured gap, mostly an edge of absorption, by 0.7 eV on average, and was usually too wide.", "Coordinates of k are in the reciprocal axes of the conventional cell.", "The remaining notes are on the crystal's structure and ground state.", "In our tests on oxides of divalent Mn or Ni, the gap in r²SCAN with a U was mostly too narrow, by up to 1.8 eV.", "r²SCAN+U can choose the wrong magnetic order, or give one to a crystal that really has none."], "caution": "The crystal's structure or ground state is in some doubt; see the notes after the results.", "values": {"refractive_index_at_long_wavelengths": 2.27, "electronic_permittivity": 5.16, "refractive_index_at_589_nm": 2.35, "refractive_index_at_589_nm_by_polarisation": {"along a": 2.37, "along b": 2.28, "along c": 2.39}, "birefringence_at_long_wavelengths": 0.106, "birefringence_at_589_nm": 0.116, "abbe_number": 24, "onset_of_direct_absorption_at_1_per_μm_eV": 4.54, "onset_above_band_gap_eV": 0.39, "onset_of_direct_absorption_at_10_per_μm_eV": 4.67, "direct_absorption_at_589_nm_per_μm": 0, "efficiency_of_an_ideal_solar_cell_0.5_μm_thick_by_direct_absorption_percent": 0.0}, "structure": {"cell": {"a": 14.083, "b": 5.701, "c": 5.021}, "sites": [["Ni", "4c", 0, 0.1545, 0.25], ["Nb", "8d", 0.1588, 0.3174, 0.7456], ["O", "8d", 0.0787, 0.1156, 0.9108], ["O", "8d", 0.0945, 0.3929, 0.4213], ["O", "8d", 0.2442, 0.3763, 0.0751]], "relaxed_in": "r²SCAN+U (U = 2.4 eV on Ni)", "starting_structure": "a measured one from the Crystallography Open Database"}, "ground_state": {"method": "r²SCAN+U", "program": "dft", "energy_above_hull_meV_per_atom": 0, "magnetic_order": "ferromagnetic", "kind_of_order_is_decided_in_this_method": false}, "notes_on_the_results": {"notes": ["Every transition is moved up by 0.92 eV, which makes the least direct gap 4.46 eV, as in HSE06. The band gap in HSE06 is 4.15 eV, and without a phonon or the flip of a spin nothing is absorbed between the two.", "The transition across r²SCAN+U's least direct gap, at a point near k = (0, 0, 0.14), is forbidden or nearly so: its Kane energy 2|p|²/m is under 0.01 eV. The first transition at that point whose mean Kane energy is 1 eV or more lies 0.60 eV higher.", "The polarisations' onsets lie close together: their spread, from where one reaches 1 per μm to where all do, is 0.04 eV.", "Up to 11 eV, the mean ε₂, smoothed, has peaks of 7.9 at 6.5 eV and 5.4 at 10.0 eV.", "The remaining notes are on the crystal's structure and ground state.", "The magnetic order is undecided, since the lowest states are too close to rank with confidence.", "The gap depends on the order: in r²SCAN+U and on the same k-points, another state, with opposed spins and no net moment, has a gap that is 0.15 eV wider."]}, "run_times": {"this_property": ["HSE06 single point with band energies (36 atoms, 18 k-points, bands at 3 k-points, spin-polarised): 8.2 min on 16 vCPUs (Intel Xeon).", "r²SCAN+U single point with independent-particle optics, 2 runs (36 atoms, 100 k-points, spin-polarised): 1.8 min (1 k-point for the optics, 117 empty bands) and 73 min (154 empty bands) on 16 vCPUs.", "Together these used 22 vCPU-hours."]}}